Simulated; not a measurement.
{"material": "Pd2Al", "space_group": "Pnma (62)", "method": "Plane-wave PAW DFT in our DFT code, on a perfect, fully ordered crystal, which may really be disordered, or stable only at another pressure or temperature. The main method, r²SCAN, relaxed it at 0 K within its space group, and searched its primitive cell for a lower electronic or magnetic state. Its Fermi surface is in r²SCAN, PBEsol, LAK (the meta-GGA of Lebeda, Aschebrock and Kümmel), HSE06 and r²SCAN with spin–orbit coupling, all from that structure and any moments, with no further search. Spin–orbit coupling is left out unless it's named. The interpolated bands were cut into sheets at a row of energies, for a thermal mean at 295 K, and Chambers's formula was summed over the electrons' semiclassical orbits on them, without magnetic breakdown. Except in any section on phonons, the scattering isn't calculated. Every state is assumed to have either the same mean free path λ or the same relaxation time, whose size then cancels from the weak-field Hall coefficient. In r²SCAN, PBEsol, LAK and r²SCAN with spin–orbit coupling the sheets are the program's coarser ones, since the run with the usual ones failed. The Hall tensors for assumed scattering in r²SCAN, PBEsol, LAK and r²SCAN with spin–orbit coupling, at 295 K, and any bands' parts of them, come instead from further runs, in which our own code summed the weak-field limit of Chambers's formula over the sheets' triangles, with no orbits. Those sheets were cut at the usual accuracy, though in r²SCAN, PBEsol, LAK and r²SCAN with spin–orbit coupling without the program's optional refinement.", "definitions": "The Hall tensor R is that of E = (R B) × J, and is negative for electrons. Its mean is a third of its trace. The Hall density is 1/|eR|, from that mean, and counts the carriers only for a single round pocket. ρλ is the resistivity times an equal path, and its mean is that of the mean conductivity. The Hall mobility is the size of the mean R over the mean resistivity, so in an anisotropic metal it mixes directions. It's left out where the anisotropy is extreme, or puts it above the mobility for every choice of axes. The ballistic conductance is per area of the named plane. x lies along a, y in the plane of a and b, and z at right angles to both.", "tests": "Our tests, as shares of a Hall tensor's largest component (or of 0.5e-10 m³/C, if that is more), for assumed scattering: in the main method, finer meshes and sheets moved about 4,000 metals' tensors at 0 K by a median 0.3%, about one in 100 by over 10%, and the worst by 56%. Our own sum over the triangles stands in for the orbits where the usual sheets failed, where ρλ differs over tenfold between directions, or where the tensors at 0 and 295 K lie very far apart. In PBEsol, VASP with BoltzTraP2 repeated 131 cells of up to 8 atoms within a median 2.5% for equal paths and 5% for equal times, though a tenth were over about 20% off, and the worst 73%. The finer settings moved the mean transverse magnetoresistance at 100 T nm by a median 0.3% of itself and up to 20%, where it's over 0.001%. HSE06's k-mesh is twice as coarse as the others', and neither it nor the phonons' meshes were tested.", "lab_check": "Our Hall coefficients missed their lab check, which was fixed beforehand for equal paths. In 15 nonmagnetic compounds at room temperature, two of them silicides and none an aluminide, the main method's differed from the measured ones by a median 59%, with one sign wrong, and 5 of 14 elements' signs were wrong too. For equal times the compounds' differed by 57%, with no sign wrong. With the phonons' own scattering they differed by 39%, with no sign wrong, in the 14 that gave a value. Most of the measurements are of films or were read off figures, and three doubtful ones were left out. Other studies of three of our worst misses, which we looked for only afterwards, differ from those used by up to tenfold and lie nearer to ours, so these figures may overstate our errors up to twofold.", "series": ["The Al–Pd system: Hall coefficients", "Crystals in Pnma with 4 Al and 4+4 X in the primitive cell: Hall coefficients", "Crystals in Pnma with 4+4 Pd and 4 X in the primitive cell: Hall coefficients"], "doubts": ["Some of these results are doubtful; see the notes after them."], "with_the_phonons'_scattering": "Its phonons weren't calculated, so its stability is unchecked too.", "Hall_coefficient_at_295_K_for_assumed_scattering_1e-10_m3_C": {"r²SCAN": {"equal_mean_free_paths": {"field along a": 0.817, "field along b": -1.65, "field along c": -0.011, "mean": -0.279}, "equal_relaxation_times": {"field along a": 1.83, "field along b": -0.33, "field along c": 1.97, "mean": 1.16}}, "PBEsol": {"equal_mean_free_paths": {"field along a": 0.797, "field along b": -1.18, "field along c": -0.163, "mean": -0.184}, "equal_relaxation_times": {"field along a": 1.89, "field along b": -0.114, "field along c": 2.29, "mean": 1.36}}, "LAK": {"equal_mean_free_paths": {"field along a": 0.828, "field along b": -2.02, "field along c": 0.19, "mean": -0.332}, "equal_relaxation_times": {"field along a": 1.77, "field along b": -0.505, "field along c": 1.81, "mean": 1.02}}, "HSE06": {"equal_mean_free_paths": {"field along a": 0.73, "field along b": -2.01, "field along c": -0.667, "mean": -0.648}, "equal_relaxation_times": {"field along a": 1.78, "field along b": -0.293, "field along c": 1.83, "mean": 1.1}}, "r²SCAN with spin–orbit coupling": {"equal_mean_free_paths": {"field along a": 0.819, "field along b": -1.51, "field along c": 0.026, "mean": -0.22}, "equal_relaxation_times": {"field along a": 1.87, "field along b": -0.143, "field along c": 2.18, "mean": 1.3}}}, "its_mean_for_equal_paths": {"sign": "All 5 methods with a value have it negative, though they share that assumption.", "range_across_methods_1e-10_m3_C": 0.464, "as_percent_of_their_mean_size": 140.0, "equal_times_give_the_opposite_sign_in": ["r²SCAN", "PBEsol", "LAK", "HSE06", "r²SCAN with spin–orbit coupling"]}, "by_band_in_r²SCAN_for_equal_paths": {"about": "The bands near the Fermi level, upwards in energy, but for those with next to no part. Two that a screw axis sticks together on a face of the zone count as one.", "bands": [{"percent_of_the_conductivity": 60.3, "part_of_the_mean_Hall_coefficient_1e-10_m3_C": 1.01}, {"percent_of_the_conductivity": 39.7, "part_of_the_mean_Hall_coefficient_1e-10_m3_C": -1.29}]}, "magnetoresistance": {"about": "The rise of the resistivity in a field, in % and to no finer than 0.001, for equal paths. It depends only on the field times the path. A mean is over fields and currents along x, y and z. These values have no lab check.", "transverse_mean": {"r²SCAN": {"100 T nm": 1.7, "1000 T nm": 41.0}, "PBEsol": {"100 T nm": 1.6, "1000 T nm": 40.0}, "LAK": {"100 T nm": 1.8, "1000 T nm": 42.0}, "HSE06": {"100 T nm": 1.7, "1000 T nm": 41.0}, "r²SCAN with spin–orbit coupling": {"100 T nm": 2.2, "1000 T nm": 52.0}}, "longitudinal_mean": {"r²SCAN": {"100 T nm": 1.2, "1000 T nm": 24.0}, "PBEsol": {"100 T nm": 1.1, "1000 T nm": 24.0}, "LAK": {"100 T nm": 1.2, "1000 T nm": 25.0}, "HSE06": {"100 T nm": 1.1, "1000 T nm": 23.0}, "r²SCAN with spin–orbit coupling": {"100 T nm": 1.1, "1000 T nm": 22.0}}, "in_r²SCAN_at_100_T_nm": {"field along x": {"current along x": 1.9, "current along y": 1.1, "current along z": 1.3}, "field along y": {"current along x": 2.4, "current along y": 0.77, "current along z": 1.0}, "field along z": {"current along x": 3.3, "current along y": 1.1, "current along z": 0.82}}}, "Fermi_surface": {"r²SCAN": {"rho_lambda_1e-16_ohm_m2": {"along a": 19.4, "along b": 11.2, "along c": 10.7, "mean": 12.8}, "mean_speed_1e5_m_s": 6.62, "ballistic_conductance_1e15_S_m2": {"(001)": 0.641, "(100)": 0.465, "(010)": 0.609, "(110)": 0.566, "(101)": 0.517, "(011)": 0.651, "(111)": 0.597}}, "PBEsol": {"rho_lambda_1e-16_ohm_m2": {"along a": 20.6, "along b": 11.4, "along c": 10.8, "mean": 13.1}, "mean_speed_1e5_m_s": 6.1, "ballistic_conductance_1e15_S_m2": {"(001)": 0.632, "(100)": 0.442, "(010)": 0.597, "(110)": 0.55, "(101)": 0.504, "(011)": 0.639, "(111)": 0.583}}, "LAK": {"rho_lambda_1e-16_ohm_m2": {"along a": 18.7, "along b": 10.9, "along c": 10.7, "mean": 12.6}, "mean_speed_1e5_m_s": 6.81, "ballistic_conductance_1e15_S_m2": {"(001)": 0.647, "(100)": 0.481, "(010)": 0.622, "(110)": 0.581, "(101)": 0.525, "(011)": 0.664, "(111)": 0.61}}, "HSE06": {"rho_lambda_1e-16_ohm_m2": {"along a": 20.1, "along b": 11.3, "along c": 10.9, "mean": 13.0}, "mean_speed_1e5_m_s": 7.82, "ballistic_conductance_1e15_S_m2": {"(001)": 0.63, "(100)": 0.448, "(010)": 0.599, "(110)": 0.559, "(101)": 0.504, "(011)": 0.643, "(111)": 0.59}}, "r²SCAN with spin–orbit coupling": {"rho_lambda_1e-16_ohm_m2": {"along a": 20.1, "along b": 11.2, "along c": 10.8, "mean": 12.9}, "mean_speed_1e5_m_s": 6.5, "ballistic_conductance_1e15_S_m2": {"(001)": 0.633, "(100)": 0.451, "(010)": 0.604, "(110)": 0.56, "(101)": 0.509, "(011)": 0.648, "(111)": 0.592}}}, "at_0_K": {"Hall_coefficient_1e-10_m3_C": {"r²SCAN": {"equal_mean_free_paths": {"field along a": 0.828, "field along b": -1.79, "field along c": 0.069, "mean": -0.297}, "equal_relaxation_times": {"field along a": 1.82, "field along b": -0.362, "field along c": 1.89, "mean": 1.12}}}, "largest_change_of_a_component_with_finer_meshes_and_sheets_in_r²SCAN": {"equal_mean_free_paths": {"1e-10_m3_C": 0.004, "percent_of_the_largest_component": 0.2}, "equal_relaxation_times": {"1e-10_m3_C": 0.005, "percent_of_the_largest_component": 0.3}}}, "copper_calculated_likewise": {"Hall_coefficient_at_295_K_1e-10_m3_C": {"with_the_phonons'_scattering": {"r²SCAN": -0.399, "PBEsol": -0.389, "RPBE": -0.477}, "equal_mean_free_paths": {"r²SCAN": -0.357, "PBEsol": -0.358, "LAK": -0.35, "HSE06": -0.375}, "equal_relaxation_times": {"r²SCAN": -0.452, "PBEsol": -0.453, "LAK": -0.444, "HSE06": -0.472}}, "transverse_magnetoresistance_at_100_T_nm_percent": {"r²SCAN": 0.027, "PBEsol": 0.027, "LAK": 0.027, "HSE06": 0.028}}, "structure_in_r²SCAN": {"conventional_cell": {"lengths_A": [5.4193, 4.0763, 7.7923], "angles_deg": [90.0, 90.0, 90.0]}, "primitive_vectors_A": [[5.4193, 0.0, 0.0], [0.0, 4.0763, 0.0], [0.0, 0.0, 7.7923]], "fractional_sites": [["Pd", 0.0416, 0.25, 0.2118], ["Pd", 0.4584, 0.75, 0.7118], ["Pd", 0.9584, 0.75, 0.7882], ["Pd", 0.5416, 0.25, 0.2882], ["Pd", 0.1653, 0.25, 0.5668], ["Pd", 0.3347, 0.75, 0.0668], ["Pd", 0.8347, 0.75, 0.4332], ["Pd", 0.6653, 0.25, 0.9332], ["Al", 0.1948, 0.25, 0.8955], ["Al", 0.3052, 0.75, 0.3955], ["Al", 0.8052, 0.75, 0.1045], ["Al", 0.6948, 0.25, 0.6045]]}, "notes_on_the_results": {"doubts": ["The mean Hall coefficient's sign depends on the scattering: r²SCAN's for equal paths is the opposite of that for equal times, and so may be wrong.", "In r²SCAN its bands' parts of the mean Hall coefficient for equal paths nearly cancel, so unequal scattering could change even its sign."]}, "run_times": ["r²SCAN relaxation of the crystal, with a search for lower electronic states, in our DFT code (12 atoms): 330 s on 32 vCPUs (Intel Xeon).", "r²SCAN Fermi sheets at 295 K, with their orbits in a magnetic field, in our DFT code, in which at least one calculation stopped for want of memory: 292 s on 16 vCPUs (Intel Xeon).", "r²SCAN Fermi sheets at 295 K, with their orbits in a magnetic field, in our DFT code (12 atoms): 39 s on 16 vCPUs (AMD EPYC).", "r²SCAN Fermi sheets at 0 K, with their orbits in a magnetic field, in our DFT code, 2 runs (12 atoms): 33 to 62 s each on 16 vCPUs (AMD EPYC).", "PBEsol Fermi sheets at 295 K, with their orbits in a magnetic field, in our DFT code, in which at least one calculation stopped for want of memory: 194 s on 16 vCPUs (Intel Xeon).", "PBEsol Fermi sheets at 295 K, with their orbits in a magnetic field, in our DFT code (12 atoms): 88 s on 16 vCPUs (Intel Xeon).", "LAK Fermi sheets at 295 K, with their orbits in a magnetic field, in our DFT code, in which at least one calculation stopped for want of memory: 123 s on 16 vCPUs (AMD EPYC).", "LAK Fermi sheets at 295 K, with their orbits in a magnetic field, in our DFT code (12 atoms): 98 s on 16 vCPUs (Intel Xeon).", "HSE06 Fermi sheets at 295 K, with their orbits in a magnetic field, in our DFT code (12 atoms): 278 s on 16 vCPUs (AMD EPYC).", "r²SCAN with spin–orbit coupling Fermi sheets at 295 K, with their orbits in a magnetic field, in our DFT code, in which at least one calculation stopped for want of memory: 511 s on 16 vCPUs (AMD EPYC).", "r²SCAN with spin–orbit coupling Fermi sheets at 295 K, with their orbits in a magnetic field, in our DFT code (12 atoms): 210 s on 16 vCPUs (Intel Xeon).", "r²SCAN Fermi sheets at 295 K, for the sum over their triangles, in our DFT code (12 atoms): 157 s on 16 vCPUs (Intel Xeon).", "PBEsol Fermi sheets at 295 K, for the sum over their triangles, in our DFT code (12 atoms): 25 s on 16 vCPUs (AMD EPYC).", "LAK Fermi sheets at 295 K, for the sum over their triangles, in our DFT code (12 atoms): 37 s on 16 vCPUs (AMD EPYC).", "r²SCAN with spin–orbit coupling Fermi sheets at 295 K, for the sum over their triangles, in our DFT code (12 atoms): 194 s on 16 vCPUs (Intel Xeon)."]}